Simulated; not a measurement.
{"formula": "Ca3Rh2Ga3", "space_group": "Pnma", "property": "vacancy", "of": {"defect": "Rh vacancy", "charge": 0}, "method": {"name": "r²SCAN supercell, relaxed in a fixed cell", "program": "dft", "known_error": "In 25 pure metals the vacancy's energy was 0.3 eV from the measured one on average and up to 1.1 eV off; no alloy or metallic compound was checked, and of magnetic compounds only two oxides, whose O vacancies were 0.3 and 0.9 eV too high."}, "notes": ["It is in a supercell of 64 atoms that repeats every 9.9 Å.", "In the compound the chemical potential of Rh is at most its element's, and wherever it is lower, the vacancy costs less by as much."], "structure": {"cell": {"a": 8.059, "b": 14.789, "c": 5.835}, "sites": [["Ca", "4c", 0.1994, 0.25, 0.1187], ["Ca", "8d", 0.0475, 0.1085, 0.6162], ["Rh", "8d", 0.1082, 0.5956, 0.8987], ["Ga", "4c", 0.3555, 0.25, 0.5773], ["Ga", "8d", 0.1801, 0.0404, 0.1283]], "relaxed_in": "r²SCAN", "starting_structure": "a calculated one from the Materials Project"}, "values": {"formation_energy_with_its_atom_put_in_its_element_eV": 2.27, "the_same_with_no_atom_moved_eV": 2.48, "element_as": "fcc Rh (space group Fm-3m)", "change_of_net_moment_muB": 0.0}, "ground_state": {"method": "r²SCAN", "program": "dft", "energy_above_hull_meV_per_atom": 11, "magnetic_order": "none"}, "notes_on_the_results": {"notes": ["Relaxing moves the nearest atoms: 4 Ga by between 0.08 Å inwards and 0.21 Å outwards.", "A learned potential (PET-OMat) gave DFT its first guess, and found no other low minimum by pushing the atoms around this vacancy."]}, "run_times": {"this_property": ["The learned potential PET-OMat, relaxations of a supercell with a vacancy (63 atoms, 1 defect position): 25 s on 16 vCPUs (Intel Xeon).", "r²SCAN relaxation in a fixed cell, 2 runs (16 k-points): 2.3 min (63 atoms, 5 steps) and 2.4 min (64 atoms, 4 steps) on 16 vCPUs (Intel Xeon).", "r²SCAN single point, 5 runs: from 66 s (32 atoms, 216 k-points) to 10 min (63 atoms, 108 k-points) on 16 vCPUs (Intel Xeon), summing to 28 min.", "r²SCAN single point (32 atoms, 32 k-points): 82 s on 4 vCPUs (Intel Xeon).", "Together these used 8.9 vCPU-hours.", "Its runs, timed or not, include those on the perfect crystal, but not any shared ones behind its element's energy."]}}